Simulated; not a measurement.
{"formula": "NaIn3F6", "space_group": "Fm-3m", "property": "band gap", "method": {"name": "HSE06, without phonons or spin–orbit coupling, but for the values that name the coupling", "program": "dft"}, "structure": {"cell": {"a": 8.644}, "sites": [["Na", "4a", 0, 0, 0], ["In", "4b", 0.5, 0.5, 0.5], ["In", "8c", 0.25, 0.25, 0.25], ["F", "24e", 0.2596, 0, 0]], "relaxed_in": "r²SCAN", "starting_structure": "a calculated one from the Alexandria database"}, "values": {"band_gap_eV": 4.06, "gap_type": "direct", "valence_top_at": "X", "conduction_bottom_at": "X", "least_direct_gap_eV": 4.06, "band_gap_with_spin_orbit_eV": 4.04}, "ground_state": {"method": "r²SCAN", "program": "dft", "energy_above_hull_meV_per_atom": 56, "band_gap_eV": 3.42, "magnetic_order": "none"}, "notes_on_the_results": {"notes": ["The gap with spin–orbit coupling is HSE06's, less the 0.02 eV that the coupling takes from the gap in r²SCAN on this structure."], "on_the_method": {"known_error": "In our tests on ten ionic halides to which it gave 4 to 6 eV, HSE06 was 1.1 to 2.6 eV narrower than the measured band gap."}}, "run_times": {"this_property": ["HSE06 single point with band energies (10 atoms, 3×3×3 k-mesh, bands at 3 k-points): 12 s on 16 vCPUs (Intel Xeon).", "r²SCAN+SOC single point with band energies (10 atoms, 4×4×4 k-mesh, with a search for the band edges over many further k-points): 3 s on 16 vCPUs (AMD EPYC).", "Together these used 4.0 vCPU-minutes.", "Of these, the runs added for a study of the band edges with spin–orbit coupling (methods run: r²SCAN+SOC) used 48 vCPU-seconds.", "A calculation may also rest on runs that weren't added for it."]}}